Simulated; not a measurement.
{"defect": "a vacancy of O", "place": "3.1 Å into the amorphous Al₂O₃ from interface 1, ZnO(11-20) under amorphous Al₂O₃", "stack": "amorphous Al₂O₃ on ZnO(11-20)", "series": ["the O vacancy in a stack of amorphous Al₂O₃ on ZnO(11-20), by its depth at interface 1, ZnO(11-20) under amorphous Al₂O₃"], "model": "The clean cell has 253 atoms and is 11.2 × 10.4 Å in the plane. It repeats 13 Å of ZnO and 12 Å of amorphous Al₂O₃, with no vacuum. The periodic stack has 13 Å of ZnO(11-20), at its own lattice, and 12 Å of amorphous Al₂O₃, with two abrupt interfaces and no hydrogen. The glass was melted and quenched between the crystal's faces, with springs to keep the crystal whole, on the learned potential NEP89, and then annealed on the learned potential PET-MAD, while a restraint kept the layers from polarising along the normal. This one was chosen from 8 that r²SCAN relaxed, by their energies, gaps, built-in fields and odd coordinations. r²SCAN aged it by keeping whichever of 210 local disturbances lowered it without ordering the glass further, and relaxed its atoms and its period. One that lowered it by 0.3 eV, at rough settings, wasn't kept. It is one model of many possible local structures. The disorder of so small a cell leaves a built-in field of about 0.7 V/nm in the film, in HSE06, which shifts its levels with depth.", "method": "Plane-wave PAW DFT in our DFT code, with waves that fade out about a cutoff of 510 eV and end at 561, the one k-point (¼, ¼, ¼) and 0.01 eV of Gaussian smearing. The meta-GGA r²SCAN and the screened hybrid HSE06 each relaxed all the atoms, at a fixed lattice. The learned potential PET-MAD, which knows no charge, relaxed 50 starts near this site and proposed 20 forms. Rough neutral single points, and then the relaxed states' orbitals, suggested which charges could be stable with the Fermi level between about -0.2 and 4.1 eV on HSE06's scale below. No charge past ±4 was tried, nor past ±2 in a cell that differs from the clean one only by an O atom or an added H. r²SCAN relaxed the likeliest forms, and some that were built by rule, with the charge +2 or 0. In each charge that it held, it also relaxed any new form among the lowest two that another learned potential found from those forms and 32 or more distortions. That search had two rounds, whose starts and forms are counted together, repeats included. The second had more and other distortions, and handed up to twice as many forms to r²SCAN. HSE06 relaxed the lowest of them and further starts, with the charge +2 or 0. Each charge's lowest state was then solved again, in every functional, with a free spin and a search for lower electronic states. A charge counts only if it stays at the defect. Its periodic images are removed by this study's own solution of Komsa and Pasquarello's model, with a Gaussian charge and a fitted dipole between layers of calculated permittivity, lined up at the far atoms. As a check, HSE06 relaxed each state again in a cell of twice the area, without that search. A layer's band edges are calculated apart, in the same functional on a k-mesh, and lined up by the potential at its inner atoms. They are the bulk material's, and lack a thin layer's confinement, though a monolayer's are those of the lone sheet. A crystal's have r²SCAN's shift from spin–orbit coupling, which nothing else has, and a glass's lie in the tails of its bands. No energy has vibrations or temperature.", "known_errors": "Against 10 measured levels of dangling bonds at Si and SiC under SiO₂, HSE06 was 0.58 eV off on average (28% of the gap). That failed our check, as it did no better between like cases than predicting no change. On Si its +1/0 levels were on average 0.31 eV too low (28%), and its 0/−1 levels 0.13 eV too high (12%). On SiC those of a C adatom over a second-layer C, which may not be the measured centre, were 2.01 eV too high (62%). Against 46 measured levels of main-group defects in bulk crystals, placed in the middle of such stacks' channels, HSE06 gave a value for 43, and was 0.13 eV off on average (7% of the gap). That missed our marks, but beat predicting no change between like cases. Against 24 measured levels of transition metals placed likewise, HSE06 was 0.18 eV off on average (13% of the gap). That passed our check. Against 9 measured levels in insulators, which are less surely assigned, HSE06 gave a value for 7, and was 0.54 eV off on average (8% of the insulator's calculated gap), mostly too low. That missed our marks, but beat predicting no change between like cases. Against 36 measured valence offsets at insulators, HSE06 was 0.73 eV off on average (36% of their size), mostly too low. That missed our marks, but beat predicting no change between like cases. HSE06's isotropic hyperfine couplings were a median of 22% from 9 measured ones. That missed our marks, but beat predicting no change between like cases. This stack's HSE06 barrier for holes from ZnO into amorphous Al₂O₃, as a mean over its interfaces, is 0.93 eV (85%) under the median of 2 laboratories' measurements. A 4×4 k-mesh moved r²SCAN's formation energies of seven defects by up to 0.03 eV (about 1%) in a stack on Si that is 12 Å wide, and a Si vacancy's by 0.18 eV (about 5%) in one of 11 Å. The search for forms had one round unless the method says two, and it can miss a lower one, above all in a glass. After one round, a harder search put some charge over 0.1 eV lower in r²SCAN in 18 of 70 random defects, by 0.55 eV on average (19% of those formation energies) and up to 1.3. After two, a third round did so in 8 of 50 others, by 0.47 eV on average (23% of those formation energies) and up to 1.0. A state with fewer than two unpaired electrons had our DFT code's light search for lower electronic states, and its standard one lowered none of 180 such states. In 139 defects, VASP's r²SCAN levels on the same structures differed by 0.02 eV on average (0.8% of the first layer's HSE06 gap).", "notes": ["No vacancy was annealed. An ionic glass can close up around an ionised one, so charge +2 may reach lower forms, which would raise its levels. In two bulk cells of amorphous IGZO, anneals gained 0.5 to 0.9 eV, though much of that may have been the glass's own ageing.", "None of the other charges that were tried gave HSE06 a deep level in that range. This cell can't show a shallow level.", "The defect may have further levels in its own layer's wider gap, since a charge whose orbital lies in the bands of ZnO can't be kept on it here.", "In HSE06 the valence band of amorphous Al₂O₃ reaches into the gap of ZnO, to 0.07 eV, so a level or a Fermi level under that lies in that band."], "conventions": "Edges, levels and orbitals count from each functional's own valence edge of ZnO, where that layer comes nearest to the defect. A formation energy has the Fermi level there, and exchanges atoms with O₂ molecules. Atoms keep their numbers in the clean stack. The near atoms' places count from the defect's centre, with z across the layers. Each is at its periodic image nearest that, so a bond may cross the cell's edge. An IAO charge is an atom's charge in our DFT code's intrinsic atomic orbitals.", "the_site_in_the_clean_stack_in_HSE06": {"atoms": [{"atom": "O207", "bonds_angstrom": ["Al 1.785", "Al 1.895", "Al 1.939", "Al 2.129"], "bond_angles_degrees": [81.8, 93.6, 96.4, 111.5, 123.2, 154.5], "iao_charge": -0.88}], "distances_between_its_neighbours_angstrom": [2.64, 2.68, 2.78, 3.36, 3.45, 3.74]}, "band_edges_eV": {"HSE06": {"ZnO": {"valence": 0.0, "conduction": 2.52}, "amorphous Al₂O₃": {"valence": 0.07, "conduction": 5.51}}, "HISS": {"ZnO": {"valence": 0.0, "conduction": 3.44}, "amorphous Al₂O₃": {"valence": -0.01, "conduction": 6.5}}, "TASK": {"ZnO": {"valence": 0.0, "conduction": 2.21}, "amorphous Al₂O₃": {"valence": -0.14, "conduction": 5.98}}, "r²SCAN": {"ZnO": {"valence": 0.0, "conduction": 1.24}, "amorphous Al₂O₃": {"valence": -0.04, "conduction": 4.33}}, "G₀W₀ from HSE06, in the bulk crystal, on HSE06's scale, with no like correction to the defect's levels": {"known_error": "G₀W₀'s edges aren't shown to be better than the hybrids'. It has no vertex terms or vibrations, its gap of Si is 1.41 eV, or 26% over the 1.12 measured at room temperature, and a start from r²SCAN made seven crystals' gaps 6 to 15% narrower.", "ZnO": {"valence": -1.18, "conduction": 2.63}}}, "lowest held charges as the Fermi level rises through the gap of ZnO": {"HSE06": ["+2"], "HISS": ["+2"], "TASK": ["+2"], "r²SCAN": ["+2"]}, "charge_states": [{"charge": "+2", "formation_energy_eV": {"HSE06": -1.94, "HISS": -2.82, "r²SCAN": 0.2}, "in_HSE06": {"net_spin_moment_mu_B": 0, "atoms": [{"atom": "Al170", "bonds_angstrom": {"O180": 1.764, "O200": 1.774, "O221": 1.839, "O185": 1.938, "O212": 1.955}, "iao_charge": 1.27, "iao_charge_in_the_clean_stack": 1.27}, {"atom": "Al175", "bonds_angstrom": {"O184": 1.769, "O180": 1.819, "O218": 1.831, "O244": 1.835, "O240": 2.149}, "iao_charge": 1.29, "iao_charge_in_the_clean_stack": 1.26}, {"atom": "Al142", "bonds_angstrom": {"O224": 1.704, "O119": 1.76, "O200": 1.771, "O223": 1.841}, "bond_angles_degrees": [84.9, 106.0, 112.6, 115.0, 115.6, 117.9], "iao_charge": 1.37, "iao_charge_in_the_clean_stack": 1.33}, {"atom": "Al176", "bonds_angstrom": {"O241": 1.74, "O218": 1.765, "O238": 1.778, "O240": 1.803}, "bond_angles_degrees": [86.6, 106.0, 106.4, 109.0, 113.9, 133.7], "iao_charge": 1.25, "iao_charge_in_the_clean_stack": 1.25}, {"atom": "Al140", "bonds_angstrom": {"O243": 1.741, "O220": 1.765, "O234": 1.774, "O123": 1.781}, "bond_angles_degrees": [88.1, 94.5, 111.6, 114.9, 116.3, 123.9], "iao_charge": 1.37, "iao_charge_in_the_clean_stack": 1.33}, {"atom": "O215", "bonds_angstrom": {"Al167": 1.76, "Al148": 1.792, "Al178": 1.992}, "bond_angles_degrees": [92.7, 94.1, 145.3], "iao_charge": -0.92, "iao_charge_in_the_clean_stack": -0.91}, {"atom": "Al159", "bonds_angstrom": {"O235": 1.749, "O217": 1.805, "O239": 1.823, "O205": 1.892, "O118": 2.127}, "iao_charge": 1.35, "iao_charge_in_the_clean_stack": 1.33}, {"atom": "O185", "bonds_angstrom": {"Al144": 1.806, "Al170": 1.938, "Al168": 1.94}, "bond_angles_degrees": [89.3, 132.6, 136.5], "iao_charge": -0.88, "iao_charge_in_the_clean_stack": -0.91}], "distances_across_the_defect_angstrom": {"Al175–Al176": 2.85, "Al170–Al175": 2.91, "Al170–Al142": 3.08, "Al170–Al176": 3.93, "Al142–Al176": 3.98, "Al175–Al142": 4.35}, "new_bonds_angstrom": {"Al170–O185": 1.94, "Al178–O215": 1.99}, "broken_bonds_angstrom": {"Al140–O215": 2.93, "Al159–O185": 2.7}, "largest_move_of_a_host_atom_angstrom": {"within 5 Å": 0.63, "beyond": 0.53}, "included_correction_for_periodic_images_eV": 0.37, "near_atoms_angstrom": {"O218": [-1.48, -0.22, -1.0], "Al170": [1.24, 1.21, 0.84], "O200": [1.84, -0.46, 0.8], "Al175": [-1.28, 1.55, -0.57], "Al142": [0.79, -1.81, 1.25], "Al176": [-0.35, -0.5, -2.32], "O180": [0.2, 2.4, 0.06], "O224": [-0.01, -2.65, 0.01], "O240": [-0.09, 1.29, -2.34], "O244": [-2.02, 1.43, 1.11], "O212": [2.35, 1.36, -0.76], "O185": [0.51, 0.96, 2.62], "O241": [1.19, -1.3, -2.44], "O223": [-0.29, -1.5, 2.71], "Al154": [1.48, 2.1, -2.09], "Al143": [-3.14, -1.0, -0.93], "Al168": [-1.05, 0.03, 3.29], "O221": [2.21, 2.47, 1.76], "O184": [-2.3, 2.69, -1.46], "O238": [-1.32, -1.1, -3.69], "O119": [1.53, -3.04, 2.27], "Al144": [2.07, 1.57, 3.31], "O118": [-1.92, 1.75, 3.63], "O220": [4.45, -0.5, 1.56], "O243": [4.41, 1.75, 0.62], "O239": [-0.57, 0.1, 5.03], "Al148": [3.79, 3.45, 0.68], "O234": [-4.5, 1.29, 2.33], "O123": [3.79, 1.12, 3.48], "Al159": [-0.32, 1.9, 5.02], "Al140": [4.96, 1.09, 2.13], "O205": [1.57, 1.82, 4.96], "O217": [-0.37, 3.69, 4.77], "O215": [4.89, 4.01, 1.97], "Al178": [-4.92, 4.66, 0.7], "O235": [-0.74, 2.34, 6.65], "Al167": [5.23, -5.13, 3.13]}}, "change of HSE06's formation energy in a cell of twice the area, eV": -0.09, "higher_forms_without_the_electronic_search": {"r²SCAN": [{"eV_higher": 0.08, "net_spin_moment_mu_B": 0, "new_bonds_angstrom": {"Al170–O185": 1.96}, "broken_bonds_angstrom": {"Al159–O185": 2.74}}, {"eV_higher": 0.16, "net_spin_moment_mu_B": 0, "new_bonds_angstrom": {"Al136–O188": 2.15}, "broken_bonds_angstrom": {"Al145–O200": 3.09}}, {"eV_higher": 0.2, "net_spin_moment_mu_B": 0, "new_bonds_angstrom": {"Al142–O206": 1.88, "Al142–O219": 2.03, "Al150–O224": 2.08, "Al170–O185": 1.92}, "broken_bonds_angstrom": {"Al142–O223": 3.31, "Al155–O219": 2.72, "Al159–O185": 2.87}}, {"eV_higher": 0.24, "net_spin_moment_mu_B": 0}]}}], "to_add_to_HSE06's_formation_energies_eV": {"with O from amorphous Al₂O₃ that is in equilibrium with the element Al": -5.0}, "charges_tried_and_not_held": {"HSE06": {"0": "an electron lay in the stack's own empty states, wholly or in part"}, "r²SCAN": {"0": "an electron lay in the stack's own empty states, wholly or in part"}}, "agreement_of_the_functionals": {"formation_energies_of_one_sign": "0 of 1"}, "run_times": ["r²SCAN relaxation in our DFT code (253 atoms): 73 s on 16 vCPUs (AMD EPYC).", "search of the defect's forms with the learned potential PET-MAD, 2 runs (252 atoms): 184 to 397 s each on 16 vCPUs (AMD EPYC, Intel Xeon).", "r²SCAN single point with a search for lower states in our DFT code (253 atoms): 106 s on 16 vCPUs (AMD EPYC).", "r²SCAN rough single points on the proposed forms in our DFT code, 6 runs (252 atoms): 42 to 139 s each on 16 vCPUs (AMD EPYC, AMD EPYC 9755, Intel Xeon).", "r²SCAN relaxation in our DFT code, 13 runs (252 to 253 atoms): 10 to 16 s each on one H100.", "relaxations with a learned potential, and not DFT, 2 runs (252 atoms): 11 to 25 s each on one shared H100.", "r²SCAN single point with a search for lower states in our DFT code, 2 runs (252 atoms): 11 to 12 s each on one H100.", "HSE06 relaxation in our DFT code (253 atoms): 286 s on 16 vCPUs (AMD EPYC).", "HSE06 single point with a search for lower states in our DFT code (253 atoms): 45 s on one H200.", "HSE06 relaxation in our DFT code, 3 runs (252 to 505 atoms): 14 to 41 s each on one H100.", "HSE06 single point with a search for lower states in our DFT code (252 atoms): 39 s on one H100.", "HISS single point with a search for lower states in our DFT code (252 atoms): 46 s on one H100.", "HISS single point with a search for lower states in our DFT code (253 atoms): 56 s on one H200.", "TASK single point with a search for lower states in our DFT code (252 atoms): 11 s on one H100.", "TASK single point with a search for lower states in our DFT code (253 atoms): 144 s on 16 vCPUs (AMD EPYC).", "HSE06 relaxation in our DFT code (506 atoms): 1,159 s on 60 vCPUs (Intel Xeon)."]}